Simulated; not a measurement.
{"formula": "Nb3Cu3C", "space_group": "Fd-3m", "property": "electric field gradients and quadrupole couplings", "method": {"name": "r²SCAN", "program": "dft", "known_error": "In our tests on 74 crystals, 83 quadrupole couplings of various elements lay typically 10% from the measured ones, and within 25% four times in five, though small ones can be far off."}, "notes": ["The gradients are for atoms at rest. Vzz is the tensor's principal value of largest size. A coupling is the size of eQVzz/h, for the isotope's tabulated quadrupole moment Q (Stone, IAEA, INDC(NDS)-0833, 2021). A site's number counts its element's sites in the structure's order."], "caution": "Some of these results are doubtful; see the notes after them.", "values": {"sites": {"Nb": {"Vzz_1e21_V_per_m2": -14.3, "asymmetry": 0.07, "isotope": "93Nb", "quadrupole_coupling_size_MHz": 111, "highest_NQR_line_MHz": 18.5}, "Cu1": {"Vzz_1e21_V_per_m2": 0.48, "asymmetry": 0.0, "Vzz_axis": "along ⟨111⟩", "isotope": "63Cu", "quadrupole_coupling_size_MHz": 2.53, "highest_NQR_line_MHz": 1.27}, "Cu2": {"Vzz_1e21_V_per_m2": 0.31, "asymmetry": 0.0, "Vzz_axis": "along ⟨111⟩", "isotope": "63Cu", "quadrupole_coupling_size_MHz": 1.67, "highest_NQR_line_MHz": 0.837}, "C": {"Vzz_1e21_V_per_m2": -0.06, "asymmetry": 0.0}}}, "structure": {"origin_choice": 2, "cell": {"a": 11.521}, "sites": [["Nb", "48f", 0.4409, 0.125, 0.125], ["Cu", "16c", 0, 0, 0], ["Cu", "32e", 0.2054, 0.2054, 0.2054], ["C", "16d", 0.5, 0.5, 0.5]], "relaxed_in": "r²SCAN", "starting_structure": "a calculated one from the Alexandria database"}, "ground_state": {"method": "r²SCAN", "program": "dft", "energy_above_hull_meV_per_atom": 41, "magnetic_order": "none"}, "notes_on_the_results": {"notes": ["At Cu1, a coarser mesh of k-points changes the gradient by 9%.", "At Cu2, a coarser mesh of k-points changes the gradient by 18%.", "By Löwdin's projections, Cu1's d orbitals hold 9.70 electrons, and dxy + dx²−y² − (dxz + dyz)/2 − dz² is −0.03, with z along the axis of Vzz; Cu2's d orbitals hold 9.70 electrons, and dxy + dx²−y² − (dxz + dyz)/2 − dz² is +0.01, with z along the axis of Vzz. These counts move charge from anions to cations, so they compare only between sites with like neighbours, and to about 0.03 electron. A positive imbalance makes Vzz more positive, but uneven p orbitals, which aren't counted, often outweigh it.", "At Nb and C, a coarser mesh of k-points may change the gradient by up to a quarter, or by 0.04 × 10²¹ V/m² where it is small."]}, "run_times": {"this_property": ["r²SCAN single point with electric field gradients (28 atoms, 7×7×7 k-mesh): 9 s on 16 vCPUs (AMD EPYC).", "r²SCAN single point with electric field gradients (28 atoms, 5×5×5 k-mesh): 37 s on 4 vCPUs (Intel Xeon).", "r²SCAN single point (28 atoms, 6×6×6 k-mesh): 1.8 min on 4 vCPUs (Intel Xeon).", "Together these used 12 vCPU-minutes."]}}